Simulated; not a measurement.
{"material": "amorphous Ge₄₄Sb₁₉Se₃₇", "family": "selector and phase-change alloys", "design": {"base": "Ge", "second": "Sb", "second_percent": 19, "third": "Se", "third_percent": 37, "fourth": null, "fourth_percent": 0}, "nominal_atomic_percent": {"Ge": 44.0, "Sb": 19.0, "Se": 37.0}, "method": "A learned potential (a NEP) cooled 6 melts of about 100 atoms (starting temperature 1200 K) at 0.7 K/ps, under 0.3 GPa, and another, PET-MAD, annealed them. r²SCAN+rVV10 then relaxed each glass's atoms and volume at 0 K. The melts were cooled under a load, which was chosen to bring six trial glasses near their measured densities. So fast a quench leaves more disorder than a real glass has, and the composition may really crystallise or unmix. The cells were relaxed in r²SCAN+rVV10 at one k-point, without spin, first by VASP and then more tightly by our DFT code, which moved a cell's atoms by up to 0.66 Å. The density, the neighbours, the spectrum and HSE06's levels are our DFT code's, of the cells as it left them. The moduli, the formation energy and any dielectric constant are VASP's, of the cells as VASP had left them. A cell counts as relaxed if no force is over 0.15 eV/Å. A learned potential proposes how the ions follow a strain or a field, and directions in which it slides are pinned. That can leave one cell's modulus a fifth too high. The moduli are Voigt's averages, an upper bound. Neighbours are counted within 0.4 Å of the sum of their covalent radii but not across four-membered rings, and their means are over the atoms. The mean bond length averages each kind of bond's median. The formation energy is from the elements' crystals and molecules, whose runs had their own cutoff and k-meshes, with no correction. The electrons' responses are plain r²SCAN's. The spectrum is our DFT code's, of independent electrons on a 2×2×2 mesh, with the empty bands raised by HSE06's shift. Tauc's line is fitted where α is 100,000 to 400,000 per cm. The index is at 1550 nm, from that spectrum alone. The index leaves out the defects' absorption, below the Tauc gap or under 0.25 eV in r²SCAN. A nearly gapless cell's index can be a fifth from the others'. The gap between a cell's HSE06 levels is left out where its gap at Γ in r²SCAN+rVV10 is under 0.25 eV, as such a cell may have a lower state with spin. In plain r²SCAN the mean gap of the cells whose HSE06 gaps are given is 0.52 eV at Γ, but 0.16 eV on the spectrum's mesh, so a gap at Γ can overstate a cell's band gap.", "check_against_measurements": {"summary": "Against measurements on chalcogenide films and glasses, this method's mean error, and its root-mean-square error in a change, were: density 3% low and 4% (32 cases, and 1 with no value); Young's modulus 14% low and 20% (32 cases); index 7% high and 11% (18 cases); dielectric constant κ 4% high and 24% (8 cases, and 2 with no value); Tauc gap 22% low and 29% (27 cases). Over amorphous materials of all sorts, they were 1% high and 2% for 50 bond lengths, and 1% high and 13% for 53 coordination numbers. Between like materials the Tauc gap did no better than predicting no change. There were too few cases to judge dielectric constant κ. No formation energy or thermal conductivity was compared. The check didn't have our DFT code's relaxation, spectra and levels, so the errors with those are untested.", "properties": {"density": {"bar": "met", "least_change_taken_as_resolved": "10%"}, "Young's modulus": {"bar": "missed, with an error in a change of 20%, against a bar of 13% and 44% for predicting no change", "least_change_taken_as_resolved": "22%"}, "refractive index": {"bar": "missed, with an error in a change of 11%, against a bar of 3.5% and 22% for predicting no change", "least_change_taken_as_resolved": "13%"}, "mean bond length": {"bar": "missed, with an error in a change of 2.7% among films, against a bar of 2% and 22% for predicting no change", "least_change_taken_as_resolved": "4%"}, "mean coordination number": {"bar": "missed, with an error in a change of 13% (15% among films), against a bar of 10% and 69% for predicting no change", "least_change_taken_as_resolved": "17%"}}, "failed": {"Tauc gap, between like materials": "an error in a change of 29%, against a bar of 9% and 24% for predicting no change"}}, "density_g_per_cm3": {"mean": 5.202, "standard_error": 0.039, "cells": 6}, "youngs_modulus_gpa": null, "refractive_index": {"mean": 4.351, "standard_error": 0.095, "cells": 6}, "tauc_gap_ev": {"mean": 0.472, "standard_error": 0.077, "cells": 6}, "mean_coordination": {"mean": 3.117, "standard_error": 0.014, "cells": 6}, "mean_bond_length_angstrom": {"mean": 2.551, "standard_error": 0.004, "cells": 6}, "formation_energy_ev_per_atom": {"mean": -0.037, "standard_error": 0.004, "cells": 6}, "reuss_lower_bound_on_youngs_modulus_gpa": null, "neighbours": {"Ge": {"Ge": {"number": 1.394, "median_distance_angstrom": 2.505}, "Sb": {"number": 0.727, "median_distance_angstrom": 2.702}, "Se": {"number": 1.659, "median_distance_angstrom": 2.448}}, "Sb": {"Ge": {"number": 1.684, "median_distance_angstrom": 2.702}, "Sb": {"number": 0.93, "median_distance_angstrom": 2.907}, "Se": {"number": 0.596, "median_distance_angstrom": 2.636}}, "Se": {"Ge": {"number": 1.973, "median_distance_angstrom": 2.448}, "Sb": {"number": 0.306, "median_distance_angstrom": 2.636}}}, "spectrum": {"note": "Near and below the gap it includes the defect states that so fast a quench leaves. There one cell's transition can dominate, and so coarse a mesh can exaggerate it. Points that those lowest transitions dominate are left out.", "photon_energy_ev": [1.0, 1.5, 2.0, 2.5, 3.0, 3.5], "epsilon_2": [7.599, 9.733, 12.319, 13.414, 14.337, 14.406]}, "each_cells_hse06_gap_between_levels_at_gamma_ev": [0.674, 0.736, 0.618, 0.625, 0.974, null], "hse06_shift_of_the_spectrum_ev": 0.272, "each_cells_refractive_index": [4.379, 4.055, 4.175, 4.28, 4.551, 4.66], "notes_on_the_results": {"why_null": "Values of youngs_modulus_gpa and reuss_lower_bound_on_youngs_modulus_gpa that aren't known to be sound are left out.", "remarks": ["Cell 1 gave no response to a field. As VASP had left it, its gap in r²SCAN is under 0.25 eV, which is too narrow for a finite field.", "Cell 2 gave no response to a field. As VASP had left it, its gap in r²SCAN is under 0.25 eV on the spectrum's finer mesh, which is too narrow for a finite field, and its response is left out.", "Cell 3 gave no response to a field. The electrons didn't reach self-consistency.", "Cell 4 gave no response to a field. As VASP had left it, its gap in r²SCAN is under 0.25 eV, which is too narrow for a finite field.", "Cell 5 gave no elastic constants. The learned potential, which proposes the ions' moves, kept sliding into other minima.", "HSE06's highest filled and lowest empty levels at Γ may be a defect's.", "HSE06's shift is how much further apart it puts the six levels on each side of the gap, on average, than r²SCAN does.", "Tauc's line is fitted to the cells' mean r²SCAN spectrum of independent electrons, raised by HSE06's shift, where α is 100,000 to 400,000 cm⁻¹.", "The cells that have a spectrum have a mean density of 5.202 g/cm³.", "These cells' mean spectrum absorbs at the index's wavelength (α is about 60,000 cm⁻¹), so that figure is the real part."]}, "run_times": ["melt and quench on a learned NEP in LAMMPS, and an anneal on PET-MAD-S 1.6, 6 runs (97 to 103 atoms): 822 to 1,546 s each on 4 vCPUs (AMD EPYC, Intel Xeon).", "r²SCAN+rVV10 relaxation in our DFT code, 6 runs (97 to 103 atoms): 80 to 190 s each on 8 vCPUs (AMD EPYC, Intel Xeon).", "r²SCAN optical spectrum and HSE06 levels in our DFT code, 6 runs (97 to 103 atoms): 107 to 358 s each on 16 vCPUs (AMD EPYC, Intel Xeon)."]}